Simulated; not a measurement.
{"formula": "BaCa2Au2", "space_group": "I4/mmm", "property": "plasma frequency and Fermi velocity", "method": {"name": "r²SCAN", "program": "The DFT code and BoltzTraP2 26.3.1", "known_error": "In our tests on 28 metals, its plasma frequencies missed the measured ones by 13% in the median and were mostly too high, most of all in the magnets Fe and FeSn, at 1.7 and 2.6 times the measured."}, "notes": ["BoltzTraP2 interpolated the bands from 153 irreducible k-points. The sums over the Fermi surface are at 300 K, without spin–orbit coupling. The plasma frequency is Drude's, unscreened. All electrons are taken to have one mean free path λ, which isn't calculated. Correlations that make electrons heavier are left out."], "structure": {"cell": {"a": 4.833, "c": 13.344}, "sites": [["Ba", "2a", 0, 0, 0], ["Ca", "4d", 0, 0.5, 0.25], ["Au", "4e", 0, 0, 0.3912]], "relaxed_in": "r²SCAN", "starting_structure": "a calculated one from the Alexandria database"}, "values": {"plasma_frequency_eV": 3.36, "rms_fermi_velocity_1e5_m_per_s": 4.88, "resistivity_times_mean_free_path_1e-16_ohm_m2": 22.4, "lowest_plasma_frequency_eV": 3.29, "highest_plasma_frequency_eV": 3.4, "resistivity_times_mean_free_path_along_best_axis_1e-16_ohm_m2": 22.0, "resistivity_times_mean_free_path_along_worst_axis_1e-16_ohm_m2": 23.2}, "ground_state": {"method": "r²SCAN", "program": "dft", "energy_above_hull_meV_per_atom": 77, "magnetic_order": "none"}, "notes_on_the_results": {"notes": ["The plasma frequency is 3.40 eV in the ab plane and 3.29 along c, with a root mean square of 3.36. On their own k-mesh, these sums have 0.57 states per eV and atom at the Fermi level.", "The resistivity times λ is 22.0 × 10⁻¹⁶ Ω m² in the ab plane and 23.2 along c, with a harmonic mean of 22.4."]}, "run_times": {"this_property": ["r²SCAN single point with band energies, 2 runs (5 atoms, 256 k-points): 19 s (bands at 60 k-points) and 29 s (bands at 153 k-points) on 4 vCPUs (Intel Xeon).", "r²SCAN single point with band energies (5 atoms, 256 k-points, bands at 320 k-points): 6 s on 16 vCPUs (AMD EPYC).", "BoltzTraP2, band interpolation and Boltzmann transport, 2 runs (5 atoms, 5 bands): 4 s (60 irreducible k-points) and 4 s (153 irreducible k-points) on 4 vCPUs (AMD EPYC).", "Together these used 5.3 vCPU-minutes."]}}